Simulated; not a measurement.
{"formula": "ZnMnSeS", "space_group": "R3m", "property": "phonon spectrum", "method": {"name": "harmonic phonons by finite displacements in r²SCAN", "program": "The DFT code for the forces and phonopy 4.13 for the dynamical matrices, with our own scripts for the force constants, their interpolation and the sums", "known_error": "In our tests of r²SCAN on magnetic insulators, mostly with a U, the highest optical frequency at Γ, without any longitudinal shift, was typically 1% from the measured one and at worst 35% (17 crystals), and the entropy, which lacks the spins' part, up to 22% too low (4). Those tests had phonopy's usual interpolation, and not this one, which hasn't been tested against measurement. It's least sure for the softest sound waves, which it can make too stiff or too soft, and so for the displacements, above all in layers, chains or molecules."}, "notes": ["The force constants are from frozen waves at 6 distinct wavevectors, on a superlattice that is at least 7 Å across. One further wave was calculated apart, and the interpolation doesn't use it.", "Its magnetic state has less symmetry than its space group, as has any distortion that comes with it, which can split modes, and where it makes two kinds of one named point, the softer is listed.", "The LO–TO splitting is from Born charges and ε∞ found by perturbation theory with PBEsol+U, on the crystal as relaxed in PBEsol+U, with a U of 3.9 eV on Mn, so the longitudinal modes and the highest frequency are less sure than the rest.", "The optical frequencies at Γ are without the shift of the longitudinal modes.", "On a superlattice under 10 Å across the displacements may be off by 5% or more, since it has few of the long waves on which they rest.", "The sums over the modes are given whether or not the crystal survives to each temperature, and leave out anharmonicity, thermal expansion and the spins' part.", "An instability between the calculated wavevectors could be missed, as could a weak one to a uniform strain.", "The Debye temperature is that of a Debye spectrum with the same mean frequency, and can lie far from the usual one, which rests on the sound waves.", "Wavevectors q are in the reciprocal axes of the conventional cell.", "The remaining notes are on the crystal's structure and ground state.", "A non-collinear magnetic order, of which none was calculated, may be lower.", "r²SCAN can choose the wrong magnetic order, or give one to a crystal that really has none."], "caution": "The crystal's structure or ground state is in some doubt; see the notes after the results.", "structure": {"cell": {"a": 3.969, "c": 19.498}, "sites": [["Zn", "3a", 0, 0, 0], ["Mn", "3a", 0, 0, 0.4921], ["Se", "3a", 0, 0, 0.6227], ["S", "3a", 0, 0, 0.12]], "relaxed_in": "r²SCAN", "starting_structure": "a calculated one from the Alexandria database"}, "values": {"has_imaginary_modes": false, "highest_frequency_cm-1": 325, "optical_frequencies_at_gamma_cm-1": [60, 60, 180, 204, 204, 214, 279, 284, 295], "highest_longitudinal_frequency_at_gamma_cm-1": 325, "frequencies_at_zone_boundary_cm-1": {"q = (0, 0, 3/2)": [37, 38, 54, 54, 106, 135, 204, 204, 241, 279, 295, 317], "q = (0, 1/2, 1)": [56, 59, 79, 81, 181, 204, 207, 208, 216, 281, 286, 305], "q = (1/2, 0, 1/2)": [64, 81, 90, 95, 172, 175, 208, 212, 220, 285, 289, 310]}, "dispersion_cm-1": {"(ζ, 0, 0)": {"ζ = 0": [0, 0, 0, 60, 60, 180, 204, 214, 222, 279, 284, 325], "ζ = 3/8*": [57, 69, 80, 103, 152, 190, 206, 207, 221, 284, 285, 312], "ζ = 3/4*": [55, 56, 70, 97, 130, 157, 206, 213, 227, 282, 291, 313], "ζ = 9/8*": [34, 56, 64, 66, 96, 152, 204, 209, 233, 280, 297, 314], "ζ = 3/2": [56, 59, 79, 81, 181, 204, 207, 208, 216, 281, 286, 305]}, "(ζ, ζ, 0)": {"ζ = 0": [0, 0, 0, 60, 60, 180, 204, 214, 221, 282, 284, 322], "ζ = 1/6*": [46, 72, 88, 98, 122, 180, 207, 209, 221, 282, 288, 313], "ζ = 1/4*": [61, 89, 100, 111, 152, 188, 200, 215, 216, 282, 288, 308], "ζ = 1/3*": [70, 75, 108, 122, 174, 176, 206, 208, 219, 280, 285, 309], "ζ = 1/2": [57, 58, 78, 84, 182, 205, 206, 208, 217, 280, 288, 301]}, "(0, 0, ζ)": {"ζ = 0": [0, 0, 0, 60, 60, 181, 204, 204, 233, 279, 295, 316], "ζ = 3/8*": [13, 13, 32, 59, 60, 176, 204, 204, 234, 279, 295, 316], "ζ = 3/4*": [25, 25, 58, 58, 63, 164, 204, 204, 237, 279, 295, 317], "ζ = 9/8*": [34, 34, 56, 56, 90, 147, 204, 204, 240, 279, 295, 317], "ζ = 3/2": [37, 38, 54, 54, 106, 135, 204, 204, 241, 279, 295, 317]}}, "density_of_states": {"bin_width_cm-1": 20, "percent_of_modes": [0, 1, 6, 13, 10, 5, 2, 3, 7, 4, 21, 5, 0, 0, 16, 8, 0]}, "mean_frequency_cm-1": 178, "mean_frequency_by_element_cm-1": {"Zn": 148, "Mn": 162, "Se": 156, "S": 248}, "debye_temperature_of_the_mean_frequency_K": 342, "widest_gap_cm-1": 38, "branch_groups": [{"branches": 9, "range_cm-1": [0, 241], "kinetic_energy_percent": {"Se": 33, "Zn": 32, "Mn": 27}}, {"branches": 3, "range_cm-1": [279, 325], "kinetic_energy_percent": {"S": 76, "Mn": 18}}], "zero_point_energy_meV_per_atom": 33.2, "vibrational_free_energy_meV_per_atom": {"50 K": 32, "100 K": 28, "200 K": 9, "298 K": -21, "600 K": -154, "1000 K": -391}, "vibrational_entropy_J_per_K_mol_atoms": {"50 K": 4.2, "100 K": 11.7, "200 K": 24.5, "298 K": 33.5, "600 K": 50.2, "1000 K": 62.8}, "isochoric_heat_capacity_J_per_K_mol_atoms": {"50 K": 7.3, "100 K": 14.9, "200 K": 21.3, "298 K": 23.2, "600 K": 24.5, "1000 K": 24.8}, "isochoric_specific_heat_at_298_K_J_per_g_K": 0.401, "mean_on_site_force_constant_N_per_m": {"Zn": 103, "Mn": 107, "Se": 134, "S": 130}, "rms_displacement_along_one_axis_at_298_K_Å": {"Zn": 0.118, "Mn": 0.118, "Se": 0.104, "S": 0.11}, "rms_displacement_along_one_axis_at_0_K_Å": {"Zn": 0.049, "Mn": 0.051, "Se": 0.043, "S": 0.053}, "rms_displacement_by_axis_at_298_K_Å": {"Zn": {"c": 0.122, "perpendicular to c": 0.116}, "Mn": {"c": 0.118, "perpendicular to c": 0.118}, "Se": {"c": 0.107, "perpendicular to c": 0.103}, "S": {"c": 0.11, "perpendicular to c": 0.11}}}, "ground_state": {"method": "r²SCAN", "program": "dft", "energy_above_hull_meV_per_atom": 18, "magnetic_order": "antiferromagnetic"}, "notes_on_the_results": {"notes": ["For the interpolation, each force constant, apart from the dipoles' part, which is summed by Ewald's method, is shared among its pair's periodic images, with weights that fall as the seventh power of their distance, and the shares are then adjusted to meet Born and Huang's conditions of rotational invariance and zero stress. That leaves the modes at the superlattice's own wavevectors as they were calculated.", "Calculated apart, the lowest mode is 26 cm⁻¹ at q = (0, 1/8, 1/4), where the interpolation gives 24.", "The zone's boundary is listed only where a wave doubles the cell. The softest mode there has 45% of its kinetic energy on Se and 43% on Zn, and moves the atoms mostly perpendicular to c.", "The forces are those of its calculated antiferromagnetic order at 0 K.", "The dispersion's lines are in the reciprocal axes of the conventional cell, and run from Γ up to the wave that doubles the primitive cell. A point with * is interpolated, which is least sure for the lowest branches, and can make a real mode imaginary, or an imaginary one real. At ζ = 0 the longitudinal modes have their shift for that direction. On a superlattice under 10 Å across, a low mode with * can be off by half or more, as one was in our test of HfVGe. The moments make some equivalent directions unlike. Each line is only one of those, and its indices don't say which.", "The remaining notes are on the crystal's structure and ground state.", "In its magnetic order, a distortion strains the crystal by up to 0.4%, which is averaged out in the structure that is given.", "Without a U, the gap in r²SCAN of a compound with moments on an open d shell can be several times too narrow."]}, "run_times": {"this_property": ["r²SCAN single point (8 atoms, 128 k-points, spin-polarised): 32 s on 4 vCPUs (AMD EPYC).", "r²SCAN single point, 73 runs (spin-polarised): from 9 s (8 atoms, 128 k-points) to 2.3 min (64 atoms, 16 k-points) on 16 vCPUs, summing to 40 min.", "PBEsol+U single point, 2 runs (8 atoms, spin-polarised): 11 s (60 k-points) and 22 s (225 k-points) on 4 vCPUs (AMD EPYC).", "PBEsol+U relaxation (8 atoms, 60 k-points, spin-polarised, 5 steps): 19 s on 4 vCPUs (AMD EPYC).", "PBEsol+U single point with band energies (8 atoms, 225 k-points, bands at 112 k-points, spin-polarised): 14 s on 16 vCPUs (AMD EPYC).", "PBEsol+U single point with band energies (8 atoms, 225 k-points, bands at 11 k-points, spin-polarised): 17 s on 4 vCPUs (AMD EPYC).", "PBEsol+U DFPT permittivity and Born charges with their ground state (8 atoms, 80 k-points, 270-point k-mesh for the density and further k-points of its own for the field's response, spin-polarised): 2.3 min on 16 vCPUs (Intel Xeon).", "phonopy, phonon spectrum and thermal properties from given force constants (4 atoms): 2 s on 4 vCPUs (AMD EPYC).", "phonopy, phonon spectrum and thermal properties from given force constants (4 atoms): 2 s on 1 vCPU (Intel Xeon).", "phonopy, phonon density of states from given force constants (4 atoms): 1 s on 1 vCPU (Intel Xeon).", "phonopy, phonon dispersion from given force constants (4 atoms): 1 s on 1 vCPU (Intel Xeon).", "Together these used 12 vCPU-hours."]}}